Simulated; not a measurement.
{"formula": "Mn5Fe(PO4)6", "space_group": "P1", "property": "magnetic ground state among collinear orders", "method": {"name": "r²SCAN+U (U = 1.7 eV on Mn and 2.5 eV on Fe)", "program": "dft", "known_error": "On oxides and halides with a U in our tests, it told rightly whether a magnet has a net moment or is an antiferromagnet in 158 of 184, missed measured ordered moments by 0.3 μB on average, and gave an order to 10 of 11 that really have none. Its competing phases and elements may have used any of our builds. Put on one zero, their energies agreed within 0.13 meV per atom in nine of ten, but about one magnetic run in fifty ended in another state."}, "notes": ["The moments are spins alone, and a site's is that within a sphere whose radius is about 0.4 of its atom's shortest bond.", "A label such as Mn1 counts that element's sites, in the structure's order.", "In our tests on oxides, the gap in r²SCAN with a U missed measured ones by 0.5 eV on average, and was about as often too wide as too narrow.", "With a U, an order of the d orbitals can distort a crystal far more than it really does."], "caution": "Some of these results are doubtful; see the notes after them.", "values": {"magnetic_order": "ferrimagnetic", "kind_of_order_is_decided_in_this_method": true, "net_moment_μB_per_formula_unit": 1.0, "magnetisation_T": 0.027, "site_moments_μB": {"Mn1": -3.31, "Mn5": 4.24, "Mn3": 2.57, "Mn4": -2.6, "Mn2": -4.28, "Fe": 4.01, "O1": 0.03, "O15": 0.07, "O14": 0.07, "O13": 0.07, "O21": 0.03, "O24": 0.03, "O22": 0.04, "O23": 0.04}, "list_of_orders": [{"order": "the ground state's order (spins opposed in all of the Mn1–Mn5 pairs at 2.98 Å, all of the Fe–Mn2 pairs at 3.00 Å and none of the Mn3–Mn5 pairs at 3.00 Å)", "energy_meV_per_magnetic_atom": -7.1}, {"order": "spins opposed in none of the Mn1–Mn5 pairs at 2.98 Å, all of the Fe–Mn2 pairs at 3.00 Å and all of the Mn3–Mn5 pairs at 3.00 Å", "energy_meV_per_magnetic_atom": -4.7}, {"order": "spins opposed in none of the Mn1–Mn5 pairs at 2.98 Å, all of the Fe–Mn2 pairs at 3.00 Å and none of the Mn3–Mn5 pairs at 3.00 Å", "energy_meV_per_magnetic_atom": -1.3}, {"order": "Fe opposed to Mn (spins opposed in none of the Mn1–Mn5 pairs at 2.98 Å, all of the Fe–Mn2 pairs at 3.00 Å and none of the Mn3–Mn5 pairs at 3.00 Å)", "energy_meV_per_magnetic_atom": -0.2}, {"order": "parallel spins", "energy_meV_per_magnetic_atom": 0}]}, "structure": {"cell": {"a": 8.411, "b": 8.438, "c": 8.47, "alpha": 60.41, "beta": 60.43, "gamma": 89.81}, "sites": [["Mn", "1a", 0, 0, 0], ["Mn", "1a", 0.0663, 0.352, 0.2981], ["Mn", "1a", 0.1404, 0.7118, 0.5774], ["Mn", "1a", 0.5006, 0.4968, 0.0051], ["Mn", "1a", 0.5728, 0.855, 0.2921], ["Fe", "1a", 0.6354, 0.2101, 0.5825], ["P", "1a", 0.3168, 0.1027, 0.0875], ["P", "1a", 0.3195, 0.8109, 0.7927], ["P", "1a", 0.3201, 0.4025, 0.4921], ["P", "1a", 0.8147, 0.6014, 0.5111], ["P", "1a", 0.8215, 0.8909, 0.7909], ["P", "1a", 0.8266, 0.3206, 0.0731], ["O", "1a", 0.0014, 0.6728, 0.4808], ["O", "1a", 0.0061, 0.4804, 0.852], ["O", "1a", 0.0075, 0.8529, 0.6721], ["O", "1a", 0.1325, 0.0553, 0.1059], ["O", "1a", 0.1364, 0.8414, 0.9285], ["O", "1a", 0.137, 0.2447, 0.6939], ["O", "1a", 0.3103, 0.2713, 0.118], ["O", "1a", 0.3132, 0.6131, 0.9632], ["O", "1a", 0.317, 0.4316, 0.2966], ["O", "1a", 0.3254, 0.7904, 0.6168], ["O", "1a", 0.3246, 0.9357, 0.2773], ["O", "1a", 0.3288, 0.5998, 0.4661], ["O", "1a", 0.4988, 0.15, 0.878], ["O", "1a", 0.5021, 0.9714, 0.6611], ["O", "1a", 0.5039, 0.3708, 0.4734], ["O", "1a", 0.6348, 0.5259, 0.7396], ["O", "1a", 0.637, 0.3555, 0.1064], ["O", "1a", 0.6393, 0.7325, 0.9067], ["O", "1a", 0.7857, 0.7616, 0.3454], ["O", "1a", 0.8044, 0.9013, 0.9757], ["O", "1a", 0.8114, 0.1259, 0.0966], ["O", "1a", 0.8372, 0.0854, 0.613], ["O", "1a", 0.8386, 0.4384, 0.4757], ["O", "1a", 0.844, 0.3024, 0.2527]], "relaxed_in": "r²SCAN+U (U = 1.7 eV on Mn and 2.5 eV on Fe)", "starting_structure": "a calculated one from the Materials Project"}, "ground_state": {"method": "r²SCAN+U", "program": "dft", "energy_above_hull_meV_per_atom": 48}, "notes_on_the_results": {"notes": ["By their coarse meshes of k-points, the list's energies can be several meV off.", "The crystal's relaxation began in space group R3 with 36 atoms in the primitive cell, and didn't keep that symmetry.", "Spins are opposed in all of the Mn1–Mn5 pairs at 2.97 Å and in all of the Fe–Mn2 pairs at 2.99 Å.", "This is the lowest state found from 49 collinear starts. The list's distances and energies, per Mn or Fe atom, are from rougher runs with fewer k-points, on the structure relaxed from parallel spins. With the two compared states relaxed and with the full k-points, this state lies 7.4 meV per Mn or Fe atom below parallel spins. The list leaves out further states, from −1.2 up.", "The electrons with a U may settle in several states, and this is the lowest that a search found in this cell. The orbitals with a U have less symmetry than the starting structure, and the atoms were free to follow."]}}